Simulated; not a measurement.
{"formula": "TaRu", "space_group": "Cmmm", "property": "Bader charges", "method": {"name": "r²SCAN, with Bader's analysis of the density", "program": "our DFT code", "known_error": "In our tests on over 100 crystals, our DFT code's and VASP's mean charges of an element differed by 0.01 e in the median, and by about 0.3 e at most, in perchlorates, where our DFT code's match a calculation with all the electrons."}, "notes": ["A Bader charge is not an oxidation state: in a salt it's usually smaller, and in an alloy it also counts how the atoms share the space.", "Our own script averages the atoms' charges, and gives any maximum of the density on a bond between two like atoms of a non-metal or metalloid to those atoms.", "Electrons between the atoms, as in an electride, count as an atom's unless the density has a maximum there.", "The values leave out spin–orbit coupling.", "The remaining notes are on the crystal's structure and ground state.", "A real form can lie above another if it is made at high pressure or temperature. DFT can also misrank two forms, as r²SCAN puts rutile above anatase, and hcp Co above bcc."], "caution": "The crystal's structure or ground state is in some doubt; see the notes after the results.", "structure": {"cell": {"a": 6.122, "b": 6.783, "c": 3.03}, "sites": [["Ta", "4g", 0.2362, 0, 0], ["Ru", "4j", 0, 0.2715, 0.5]], "relaxed_in": "r²SCAN", "starting_structure": "a calculated one from the Alexandria database"}, "values": {"mean_charges_e": {"Ta": 1.2, "Ru": -1.2}, "mean_basin_volumes_Å3": {"Ta": 13.5, "Ru": 18.0}}, "ground_state": {"method": "r²SCAN", "program": "our DFT code", "energy_above_hull_meV_per_atom": 52, "magnetic_order": "none"}, "notes_on_the_results": {"notes": ["The remaining notes are on the crystal's structure and ground state.", "The crystal lies 52 meV per atom above another structure of this formula, one from our own calculations in space group P2/m."]}, "run_times": {"this_property": ["Our DFT code, r²SCAN single point with Bader charges (4 atoms, 3,388 k-points): 29 s on 4 vCPUs (Intel Xeon)."]}}